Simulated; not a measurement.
{"formula": "BaMn2C2", "space_group": "I4/mmm", "property": "band gap", "method": {"name": "HSE06, without phonons or spin–orbit coupling", "program": "dft", "known_error": "In our tests HSE06 closed several narrow gaps, of up to 0.3 eV, and an optical one of 0.75 eV. A zero can also be false where the real crystal has a lower symmetry."}, "notes": ["The remaining notes are on the crystal's structure and ground state.", "r²SCAN can give a metal moments that are too large, or that the real one lacks, and can choose the wrong order."], "structure": {"cell": {"a": 3.693, "c": 11.207}, "sites": [["Ba", "2a", 0, 0, 0], ["Mn", "4d", 0, 0.5, 0.25], ["C", "4e", 0, 0, 0.3189]], "relaxed_in": "r²SCAN", "starting_structure": "a guess, made by putting other elements into a structure that a learned potential had relaxed, and scaling its cell"}, "values": {"band_gap_eV": 0.0}, "ground_state": {"method": "r²SCAN", "program": "dft", "energy_above_hull_meV_per_atom": 43, "band_gap_eV": 0.0, "magnetic_order": "antiferromagnetic"}, "run_times": {"this_property": ["HSE06 single point with band energies (5 atoms, 243 k-points, bands at 7 k-points, spin-polarised): 26 s on 16 vCPUs (AMD EPYC).", "HSE06 single point (5 atoms, 243 k-points, spin-polarised): 20 s on 16 vCPUs (AMD EPYC).", "Together these used 12 vCPU-minutes."]}}